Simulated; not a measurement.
{"formula": "Cu2ZnSiTe2Se2", "space_group": "C2", "property": "dielectric response", "method": {"name": "r²SCAN perturbation theory, at 0 K", "program": "dft"}, "notes": ["In our tests on crystals that have gaps under 1.5 eV and no Pb or Bi, the electronic permittivity was up to 40% off.", "Our six compounds of Cu had electronic permittivities 15 to 38% too high.", "The indices and the reflectance, at normal incidence, hold well below the gap and above the vibrations, and the polarisability is by Clausius and Mossotti's relation. A single permittivity is a mean over directions, and the single index and the reflectance follow from the mean electronic permittivity. The principal indices are listed lowest first, and the birefringence is their spread.", "Tensors have x along a and y in the plane of a and b, and a Born tensor is that of the atom at its site's listed position, with a row for each direction of the field.", "The listed frequencies are harmonic, at Γ and transverse, with each degenerate set given once. Stability away from Γ wasn't calculated.", "The static permittivity is for a cell that keeps its shape, so it leaves out any part from a piezoelectric strain.", "The values leave out spin–orbit coupling.", "The remaining notes are on the crystal's structure and ground state.", "r²SCAN puts Cu's and Ag's filled d levels too high, so such a compound's gap is typically 0.6 to 1.1 eV too narrow, and can close."], "caution": "Some of these results are doubtful; see the notes after them.", "values": {"static_permittivity": 11.9, "electronic_permittivity": 9.77, "ionic_permittivity": 2.11, "refractive_index": 3.13, "principal_refractive_indices": [3.068, 3.09, 3.215], "birefringence": 0.148, "reflectance_below_the_gap": 0.265, "electronic_polarisability_Å3_per_formula_unit": 33.8, "static_permittivity_tensor": [[11.7, 0, -0.2], [0, 12.1, 0], [-0.2, 0, 11.8]], "electronic_permittivity_tensor": [[10.2, 0, 0.36], [0, 9.55, 0], [0.36, 0, 9.58]], "born_charges_e": [{"site": "Cu", "mean": 0.82, "tensor": [[0.77, 0.06, 0.03], [-0.18, 0.85, 0.07], [-0.05, -0.16, 0.83]]}, {"site": "Zn", "mean": 2.22, "tensor": [[1.85, 0, -0.39], [0, 2.53, 0], [-0.31, 0, 2.3]]}, {"site": "Si", "mean": 2.46, "tensor": [[2.44, 0, 0.03], [0, 2.49, 0], [-0.11, 0, 2.45]]}, {"site": "Te", "mean": -1.27, "tensor": [[-1.09, -0.39, 0.05], [-0.45, -1.32, 0.58], [0.17, 0.54, -1.39]]}, {"site": "Se", "mean": -1.89, "tensor": [[-1.83, -0.54, 0.1], [-0.5, -2.04, 0.62], [0.09, 0.55, -1.81]]}], "infrared_active_frequencies_cm-1": [61, 61, 72, 92, 94, 96, 148, 152, 157, 158, 159, 175, 178, 179, 184, 187, 200, 203, 342, 346, 378], "permittivity_that_each_adds": [0.03, 0.05, 0.0, 0.02, 0.03, 0.03, 0.09, 0.22, 0.0, 0.06, 0.26, 0.15, 0.11, 0.06, 0.11, 0.13, 0.15, 0.03, 0.2, 0.21, 0.18], "other_optical_frequencies_cm-1": [], "highest_polar_longitudinal_frequency_cm-1": 388}, "structure": {"cell": {"a": 12.779, "b": 5.76, "c": 5.737, "beta": 115.88}, "sites": [["Cu", "4c", 0.2498, 0, 0.2779], ["Zn", "2a", 0, 0.4869, 0], ["Si", "2b", 0, 0.0264, 0.5], ["Te", "4c", 0.1314, 0.7658, 0.8697], ["Se", "4c", 0.1234, 0.2446, 0.3836]], "relaxed_in": "r²SCAN", "starting_structure": "a calculated one from the Open Quantum Materials Database"}, "ground_state": {"method": "r²SCAN", "program": "dft", "energy_above_hull_meV_per_atom": 37, "magnetic_order": "none"}, "notes_on_the_results": {"notes": ["The k-mesh may be coarse for the vibrations. It wasn't refined further, since a small error in their forces would change the static permittivity by under 4%.", "The least direct gap is only 0.72 eV in r²SCAN, whose gaps are usually too narrow, so the electronic permittivity and the figures that follow from it may be too large. In our tests r²SCAN's ε∞ was 7% above measurement in GaAs, but 29% in Cu₂O, whose band edge has d states.", "Of the 2.11 that the ions add to the mean permittivity, 0.26 comes from the vibration at 159 cm⁻¹ (kinetic energy 32% Cu, 28% Zn, 26% Se and 13% Te), 0.22 from that at 152 cm⁻¹ (37% Zn, 31% Te and 26% Cu) and 0.21 from that at 346 cm⁻¹ (86% Si and 10% Se). The polar vibrations' mean frequency, weighted by what each adds and taken over inverse squares, is 182 cm⁻¹. That leaves out those under 92 cm⁻¹, which together add only 0.08.", "The lowest optical vibration's kinetic energy is 33% Te, 26% Cu, 23% Zn and 16% Se, and the highest one's 84% Si and 13% Se."], "on_the_method": {"known_error": "In our tests against measurements, in r²SCAN, electronic permittivities over 5, in transition metals' compounds, were typically 16% too high (12 crystals), and static ones under 20 in those compounds were 13% off (10, mostly measured at room temperature)."}}, "run_times": {"this_property": ["r²SCAN DFPT Γ-point phonons, permittivity and Born charges with their ground state (8 atoms, 200 k-points, further k-points of its own for the field's response): 3.6 min on 16 vCPUs (AMD EPYC)."]}}